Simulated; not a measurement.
{"formula": "Sr4N2HI", "space_group": "R-3m", "property": "effective masses", "method": {"name": "r²SCAN without spin–orbit coupling or phonons, as the bare bands' conductivity masses, averaged over each edge's carriers at 300 K", "program": "The DFT code and BoltzTraP2 26.3.1", "known_error": "We have no test on bands as narrow as its holes', whose masses depend strongly on the functional, and whose real carriers often hop as small polarons, while in our tests the electrons' masses of 12 semiconductors were 8% off HSE06's."}, "notes": ["A carrier's mass is the harmonic mean over directions.", "The distance to the next band is the least at one k-point, among the states within 0.1 eV of the edge.", "Values are capped at 50 mₑ. A heavier mass is only rough, and the interpolation's noise can make it far too light.", "Coordinates of k are in the reciprocal axes of the conventional cell.", "The remaining notes are on the crystal's structure and ground state.", "The gap in r²SCAN is typically 20 to 30% too narrow, by our tests."], "values": {"electron_mass_mₑ": 0.84, "electron_masses_by_direction_mₑ": {"in the ab plane": 0.74, "along c": 1.1}, "electron_density_of_states_mass_mₑ": 2.1, "effective_density_of_conduction_states_at_300_K_per_cm3": 7.4e+19, "conduction_bottom_at": "zone-boundary point k = (0.5, 0, 0.5)", "distance_to_the_next_conduction_band_eV": 0.14, "hole_mass_mₑ": 15, "hole_masses_by_direction_mₑ": {"in the ab plane": 11, "along c": "over 50"}, "hole_density_of_states_mass_mₑ": 29, "effective_density_of_valence_states_at_300_K_per_cm3": 3.9e+21, "valence_top_at": "zone-boundary point k = (0, 0.5, 1)", "distance_to_the_next_valence_band_eV": 0.0}, "structure": {"cell": {"a": 3.922, "c": 42.112}, "sites": [["Sr", "6c", 0, 0, 0.1051], ["Sr", "6c", 0, 0, 0.3752], ["N", "6c", 0, 0, 0.2598], ["H", "3a", 0, 0, 0], ["I", "3b", 0, 0, 0.5]], "relaxed_in": "r²SCAN", "starting_structure": "a calculated one, made by putting other elements into a structure from the Materials Project or the Crystallography Open Database and relaxing it with the learned potential PET-OMat"}, "ground_state": {"method": "r²SCAN", "program": "dft", "energy_above_hull_meV_per_atom": 12, "magnetic_order": "none"}, "notes_on_the_results": {"notes": ["The valence band comes within 0.02 eV of its top at the zone-boundary point k = (0.5, 0, 0.5) too.", "Holes, whose edge lies at the zone-boundary point k = (0, 0.5, 1): 10.7 mₑ in the ab plane and 140 along c, with a harmonic mean of 15.4. Their band comes within 0.02 eV of that edge at the zone-boundary point k = (0.5, 0, 0.5), where the gap counts as direct. Their density-of-states mass, with all bands and valleys, is 28.8 mₑ. At the edge's own wavevector, the next band lies 0.03 eV lower. Among the states within 0.1 eV of the edge, that vertical distance falls to zero."]}, "run_times": {"this_property": ["r²SCAN single point with band energies (8 atoms, 64 k-points, bands at 33 k-points): 16 s on 4 vCPUs (Intel Xeon).", "r²SCAN single point with band energies, 5 runs (8 atoms, 64 k-points): from 7 s (bands at 203 k-points) to 14 s (bands at 197 k-points) on 16 vCPUs (Intel Xeon), summing to 51 s.", "BoltzTraP2, band interpolation and Boltzmann transport (8 atoms, 7 bands, 660 irreducible k-points): 19 s on 4 vCPUs (AMD EPYC).", "Together these used 16 vCPU-minutes."]}}